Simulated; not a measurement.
{"material": "amorphous In₆₂Ge₂₅Al₈Sn₅ oxide", "family": "amorphous oxide semiconductors", "design": {"base": "In", "second": "Sn", "second_percent": 5, "third": "Al", "third_percent": 8, "fourth": "Ge", "fourth_percent": 25}, "nominal_atomic_percent": {"Al": 3.02, "Ge": 9.43, "In": 23.4, "O": 62.26, "Sn": 1.89}, "method": "One cell of this glass, which learned potentials quenched from the melt and DFT then relaxed. One cell's values scatter about the glass's. Springs kept the hot anions from pairing. So fast a quench leaves more disorder than a real glass has, and the composition may really crystallise or unmix. VASP then calculated the cells in r²SCAN+rVV10 at one k-point, without spin. A cell counts as relaxed if no force is over 0.15 eV/Å. A learned potential proposes how the ions follow a strain or a field, and directions in which it slides are pinned. That can leave one cell's modulus a fifth too high. The moduli are Voigt's averages, an upper bound. Neighbours are counted within 1.32 times the cation's usual distance to its three nearest anions, and their means are over the cations. The mean bond length averages each kind of bond's median. The formation energy is from the elements' crystals and molecules, whose runs had their own cutoff and k-meshes, with no correction. The electrons' responses are plain r²SCAN's. The spectrum is of independent electrons on a finer mesh, with the empty bands raised by HSE06's shift. Tauc's line is fitted where α is 30,000 to 200,000 per cm, and no gap is given where it ends well below the cells' lowest transitions. The index is at 633 nm, from ε∞ in a finite field, with that spectrum's dispersion.", "check_against_measurements": {"summary": "Against measurements on dense films and bulk glasses of oxides and oxynitrides, this method's mean error, and its root-mean-square error in a change, were: density 1% low and 5% (45 cases); Young's modulus 18% low and 21% (29 cases); index 1% high and 3% (34 cases); dielectric constant κ 3% low and 37% (76 cases); Tauc gap 13% low and 23% (31 cases, and 1 with no value). Over amorphous materials of all sorts, they were 1% high and 2% for 50 bond lengths, and 1% high and 13% for 53 coordination numbers. No formation energy or thermal conductivity was compared.", "properties": {"density": {"bar": "met", "least_change_taken_as_resolved": "12%"}, "Young's modulus": {"bar": "missed, with an error in a change of 21% (23% among films), against a bar of 11% and 64% for predicting no change", "least_change_taken_as_resolved": "26%"}, "refractive index": {"bar": "missed, with an error in a change of 4.1% among films, against a bar of 3.5% and 19% for predicting no change", "least_change_taken_as_resolved": "7%"}, "dielectric constant κ": {"bar": "missed, with an error in a change of 37% (45% among films), against a bar of 15% and 90% for predicting no change", "least_change_taken_as_resolved": "57%"}, "mean bond length": {"bar": "missed, with an error in a change of 2.7% among films, against a bar of 2% and 22% for predicting no change", "least_change_taken_as_resolved": "4%"}, "mean coordination number": {"bar": "missed, with an error in a change of 13% (15% among films), against a bar of 10% and 69% for predicting no change", "least_change_taken_as_resolved": "17%"}}}, "atoms_in_the_cell": {"Al": 3, "Ge": 10, "In": 23, "O": 63, "Sn": 2}, "density_g_per_cm3": 6.126, "youngs_modulus_gpa": 120.511, "mean_coordination": 5.421, "mean_bond_length_angstrom": 2.052, "formation_energy_ev_per_atom": -1.886, "static_dielectric_constant": 13.341, "refractive_index": 2.011, "bulk_modulus_gpa": 112.714, "shear_modulus_gpa": 45.586, "electronic_dielectric_constant": 3.856, "hse06_gap_between_levels_at_gamma_ev": 2.401, "failures": [], "structure_from_the_learned_potential": {"cubic_cell_side_angstrom": 10.837, "positions_angstrom": {"Al": [[9.86, 4.36, 1.812], [6.878, 9.294, 6.46], [3.407, 9.695, 10.619]], "Ge": [[9.508, 7.342, 7.166], [2.863, 1.381, 9.063], [10.689, 1.815, 2.245], [2.158, 7.669, 1.832], [6.511, 6.35, 6.327], [3.253, 6.481, 6.353], [10.755, 10.238, 7.09], [3.546, 2.466, 3.697], [5.697, 7.486, 9.415], [9.817, 5.309, 9.689]], "In": [[8.383, 6.972, 3.932], [6.572, 3.943, 8.803], [4.708, 8.219, 4.054], [3.657, 5.176, 2.081], [8.781, 4.202, 6.103], [6.757, 3.594, 3.589], [10.091, 7.508, 1.502], [0.843, 8.126, 5.036], [6.947, 5.306, 0.772], [4.749, 2.104, 0.638], [9.242, 10.682, 4.11], [0.806, 4.944, 4.187], [3.388, 9.876, 6.657], [0.934, 2.004, 5.852], [5.83, 0.269, 3.836], [8.095, 9.951, 9.357], [2.108, 4.216, 8.841], [0.166, 10.532, 10.56], [10.056, 2.156, 8.809], [7.941, 1.816, 0.849], [7.317, 1.464, 6.783], [4.291, 3.333, 6.616], [1.949, 10.426, 3.06]], "O": [[7.453, 10.713, 5.189], [10.223, 6.814, 8.838], [3.484, 2.952, 9.788], [5.189, 9.739, 5.596], [2.262, 6.043, 9.627], [5.629, 5.801, 9.973], [8.342, 3.028, 7.859], [10.214, 5.557, 0.519], [3.126, 4.965, 7.138], [5.595, 4.847, 2.298], [1.755, 5.826, 2.266], [5.946, 7.654, 7.638], [7.342, 5.336, 4.825], [2.348, 3.23, 4.703], [4.724, 6.559, 5.382], [3.651, 0.724, 3.669], [2.435, 2.483, 7.473], [1.52, 0.003, 6.602], [6.951, 7.826, 5.294], [8.122, 4.0, 2.017], [1.057, 7.722, 0.409], [0.874, 0.574, 1.478], [3.582, 0.6, 10.734], [8.148, 4.939, 9.856], [9.051, 1.126, 2.544], [7.749, 7.016, 1.758], [9.988, 5.859, 3.017], [0.85, 8.399, 2.911], [5.646, 2.337, 7.745], [5.868, 4.868, 7.047], [2.739, 9.116, 4.663], [3.845, 7.239, 2.386], [4.357, 8.377, 10.041], [10.271, 9.622, 5.478], [6.435, 3.047, 10.738], [6.869, 10.544, 7.782], [2.867, 9.353, 1.467], [8.831, 8.897, 3.027], [9.976, 6.855, 5.485], [3.826, 0.169, 8.267], [10.038, 1.11, 6.899], [10.198, 9.945, 8.719], [9.379, 9.168, 0.395], [0.467, 8.253, 7.245], [5.941, 9.315, 2.772], [7.113, 8.219, 10.193], [8.455, 8.71, 7.308], [7.858, 2.612, 5.082], [10.036, 2.782, 0.791], [9.047, 0.926, 10.073], [6.979, 10.721, 0.444], [0.144, 3.446, 2.903], [1.902, 9.533, 9.641], [1.11, 1.357, 9.463], [3.013, 7.858, 7.406], [3.388, 3.045, 2.049], [0.464, 0.96, 3.94], [8.233, 5.999, 7.196], [10.791, 3.906, 5.816], [10.822, 4.103, 8.895], [1.997, 6.39, 5.118], [4.972, 2.868, 4.674], [6.115, 1.791, 2.412]], "Sn": [[7.443, 9.027, 1.376], [1.451, 7.696, 9.052]]}}, "structure_relaxed_by_dft": {"cubic_cell_side_angstrom": 10.836, "positions_angstrom": {"Al": [[9.861, 4.367, 1.811], [6.873, 9.295, 6.461], [3.405, 9.689, 10.632]], "Ge": [[9.506, 7.344, 7.175], [2.872, 1.375, 9.055], [10.702, 1.822, 2.238], [2.164, 7.664, 1.832], [6.502, 6.348, 6.326], [3.253, 6.48, 6.356], [10.751, 10.235, 7.092], [3.55, 2.476, 3.69], [5.683, 7.477, 9.412], [9.813, 5.308, 9.692]], "In": [[8.375, 6.973, 3.934], [6.571, 3.935, 8.805], [4.715, 8.214, 4.051], [3.652, 5.168, 2.013], [8.789, 4.215, 6.106], [6.762, 3.589, 3.592], [10.097, 7.516, 1.513], [0.836, 8.123, 5.038], [6.942, 5.302, 0.777], [4.758, 2.082, 0.636], [9.237, 10.696, 4.112], [0.814, 4.943, 4.187], [3.385, 9.871, 6.653], [0.938, 2.011, 5.858], [5.824, 0.271, 3.849], [8.085, 9.95, 9.36], [2.116, 4.206, 8.847], [0.169, 10.53, 10.564], [10.057, 2.161, 8.819], [7.937, 1.817, 0.848], [7.341, 1.463, 6.783], [4.296, 3.335, 6.621], [1.945, 10.422, 3.071]], "O": [[7.455, 10.712, 5.194], [10.222, 6.812, 8.837], [3.508, 2.952, 9.787], [5.192, 9.739, 5.592], [2.261, 6.04, 9.624], [5.612, 5.79, 9.979], [8.348, 3.04, 7.86], [10.202, 5.572, 0.525], [3.115, 4.964, 7.143], [5.584, 4.828, 2.295], [1.751, 5.823, 2.251], [5.94, 7.657, 7.635], [7.33, 5.335, 4.827], [2.355, 3.245, 4.702], [4.729, 6.556, 5.383], [3.644, 0.727, 3.675], [2.432, 2.485, 7.47], [1.52, 0.011, 6.605], [6.953, 7.832, 5.296], [8.126, 3.997, 2.019], [1.057, 7.733, 0.399], [0.894, 0.578, 1.475], [3.591, 0.59, 10.724], [8.142, 4.937, 9.861], [9.063, 1.116, 2.52], [7.722, 7.016, 1.77], [9.983, 5.859, 3.02], [0.849, 8.392, 2.911], [5.661, 2.328, 7.731], [5.854, 4.87, 7.061], [2.738, 9.11, 4.662], [3.854, 7.221, 2.394], [4.332, 8.359, 10.039], [10.271, 9.625, 5.47], [6.433, 3.044, 10.74], [6.871, 10.548, 7.783], [2.874, 9.352, 1.478], [8.825, 8.903, 3.031], [9.97, 6.843, 5.491], [3.849, 0.182, 8.241], [10.03, 1.109, 6.903], [10.197, 9.938, 8.728], [9.375, 9.166, 0.402], [0.465, 8.251, 7.245], [5.93, 9.323, 2.762], [7.097, 8.217, 10.196], [8.454, 8.72, 7.312], [7.885, 2.612, 5.075], [10.046, 2.793, 0.78], [9.041, 0.928, 10.075], [6.963, 10.723, 0.448], [0.152, 3.456, 2.898], [1.911, 9.549, 9.636], [1.113, 1.359, 9.466], [3.011, 7.86, 7.414], [3.389, 3.039, 2.032], [0.465, 0.972, 3.942], [8.219, 6.008, 7.203], [10.796, 3.905, 5.814], [10.827, 4.108, 8.897], [1.997, 6.391, 5.115], [4.983, 2.862, 4.674], [6.119, 1.784, 2.413]], "Sn": [[7.438, 9.028, 1.378], [1.461, 7.705, 9.062]]}}, "run_times": ["melt and quench on the learned potential PET-MAD-S 1.6 (with VASP's single points, to correct its pressure), 6 runs (98 to 101 atoms): 2,268 to 8,767 s each on 16 vCPUs (AMD EPYC, Intel Xeon).", "r²SCAN+rVV10 relaxation in VASP, 6 runs (98 to 101 atoms): 630 to 1,789 s each on 16 vCPUs (AMD EPYC).", "r²SCAN response to a field in VASP, 4 runs (98 to 101 atoms): 1,297 to 5,086 s each on 16 vCPUs (AMD EPYC, Intel Xeon).", "r²SCAN+rVV10 force constants in VASP, 4 runs (98 to 101 atoms): 1,150 to 1,986 s each on 16 vCPUs (AMD EPYC).", "r²SCAN+rVV10 elastic constants in VASP, 6 runs (98 to 101 atoms): 2,087 to 3,332 s each on 16 vCPUs (AMD EPYC).", "HSE06 levels in VASP, 4 runs (98 to 101 atoms): 205 to 350 s each on 16 vCPUs (AMD EPYC, Intel Xeon).", "r²SCAN optical spectrum in VASP, 4 runs (98 to 101 atoms): 1,322 to 4,182 s each on 16 vCPUs (AMD EPYC)."]}